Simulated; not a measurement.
{"formula": "Ba2LaNbO6", "space_group": "C2/m", "property": "spin–orbit splittings at the band edges", "method": {"name": "r²SCAN with spin–orbit coupling", "program": "dft", "known_error": "In our tests on 11 semiconductors with no atom heavier than tellurium, r²SCAN's split-off energies were typically 5% under the measured ones (in Carrier and Wei, arXiv:cond-mat/0403409), while its gaps are usually too narrow, and its spin splittings have had only one test against measurement (Sakano et al., arXiv:1205.3005)."}, "notes": ["The bands, and so the gap, were made self-consistent with spin–orbit coupling, with no atom moved.", "The crystal has an inversion, which with time reversal keeps every level twofold, so no band's spins are split.", "Coordinates of k are in the reciprocal axes of the conventional cell.", "The remaining notes are on the crystal's structure and ground state.", "In a wide-gap oxide of Ti, V, Nb, Ta, Mo or W, the gap in r²SCAN is typically 0 to 15% below the measured edge of absorption, by our tests."], "values": {"r²SCAN_gap_without_the_coupling_eV": 3.6, "r²SCAN_gap_with_the_coupling_eV": 3.59, "valence_top_at": "near k = (0.69, 0.34, −0.6)", "conduction_bottom_at": "zone-boundary point k = (1, 0, 0)", "valence_spin_splitting_meV": 0, "valence_spin_splitting_coefficient_α_eV_Å": 0, "conduction_spin_splitting_meV": 0, "conduction_spin_splitting_coefficient_α_eV_Å": 0}, "structure": {"cell": {"a": 10.529, "b": 6.093, "c": 6.171, "beta": 125.14}, "sites": [["Ba", "4i", 0.2478, 0, 0.7407], ["La", "2a", 0, 0, 0], ["Nb", "2d", 0, 0.5, 0.5], ["O", "4i", 0.2737, 0, 0.2011], ["O", "8j", 0.0402, 0.2687, 0.3152]], "relaxed_in": "r²SCAN", "starting_structure": "a measured one from the Crystallography Open Database"}, "ground_state": {"method": "r²SCAN", "program": "dft", "energy_above_hull_meV_per_atom": 0, "magnetic_order": "none"}, "notes_on_the_results": {"notes": ["Without the coupling, neither edge is a threefold level that lies clear of the other bands, so no split-off energy is given."]}, "run_times": {"this_property": ["r²SCAN+SOC single point with band energies (10 atoms, 60 k-points, with a search for the band edges): 4.8 min on 16 vCPUs (Intel Xeon)."]}}